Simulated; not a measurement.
{"formula": "Fe3Rh", "space_group": "P4/mmm", "property": "relaxed structure and formation energy", "method": {"name": "r²SCAN", "program": "dft", "known_error": "On magnetic metals in our tests, it missed measured formation enthalpies by 0.08 eV per atom and volumes by 2% on average. Its competing phases and elements may have used any of our builds. Put on one zero, their energies agreed within 0.13 meV per atom in nine of ten, but about one magnetic run in fifty ended in another state."}, "notes": ["A learned potential took the relaxation's first steps, and DFT finished it. No distortion of lower symmetry was looked for, except any that an order of spins or orbitals brings, so the crystal may be unstable against one.", "The hull is built from a list of measured and predicted phases of these elements, in the same method. Most of those were relaxed by a learned potential and then loosely by DFT, which in a few left the potential's cell as it was.", "In our tests the cohesive energies of 22 transition metals missed by 0.4 eV per atom on average, and a compound carries its elements' errors in proportion.", "The states at the Fermi level are averaged over about 0.1 eV.", "A label such as Fe1 counts that element's sites, in the structure's order.", "The formation energy is relative to ferromagnetic bcc Fe and fcc Rh.", "r²SCAN puts the magnetic metals Cr, Fe and Co too low in energy beside many of their compounds, so one that has been made can seem unstable, most of all where that element is among its competing phases. In our tests, the formation energies of CoSb, Co₂P, Zr₂Co, HfCo₂, FeGe, FeSi and Cr₃Si lay about 0.1 to 0.2 eV per atom above measured ones, but those of Pt's alloys with Cr or Fe (CrPt₃, FePt, FePt₃ and Fe₃Pt) lay about as far below.", "The calculation leaves out spin–orbit coupling, which is strong on Rh, and can change or remove the moments, and with them the order and any gap.", "r²SCAN can give a metal moments that are too large, or that the real one lacks, and can choose the wrong order."], "structure": {"cell": {"a": 2.921, "c": 5.891}, "sites": [["Fe", "1a", 0, 0, 0], ["Fe", "2h", 0.5, 0.5, 0.2404], ["Rh", "1b", 0, 0, 0.5]], "relaxed_in": "r²SCAN", "before_relaxation": {"source": "a calculated one from the Alexandria database", "space_group": "P4/mmm", "cell": {"a": 2.932, "c": 5.91}, "sites": [["Fe", "1a", 0, 0, 0], ["Fe", "2h", 0.5, 0.5, 0.2367], ["Rh", "1b", 0, 0, 0.5]]}}, "values": {"formation_energy_eV_per_atom": -0.165, "energy_above_hull_meV_per_atom": 0, "cohesive_energy_eV_per_atom": 5.02, "band_gap_eV": 0.0, "states_at_fermi_level_per_eV_per_atom": 0.32, "unenhanced_sommerfeld_coefficient_mJ_per_K2_per_mol_of_atoms": 0.76, "density_g_per_cm3": 8.93, "volume_Å3_per_atom": 12.57, "magnetic_order": "ferromagnetic", "kind_of_order_is_decided_in_this_method": true, "net_moment_μB_per_formula_unit": 9.63, "dimensions_of_bonding": 3, "is_polar": false, "nearest_neighbours_Å": {"Fe–Fe": 2.5, "Fe–Rh": 2.57}, "neighbours": {"Fe1": "12 Fe (8 at 2.50 and 4 at 2.92 Å) and 2 Rh at 2.95 Å", "Fe2": "9 Fe (4 at 2.50, 1 at 2.83 and 4 at 2.92 Å) and 4 Rh at 2.57 Å", "Rh": "10 Fe (8 at 2.57 and 2 at 2.95 Å) and 4 Rh at 2.92 Å"}, "lowest_mixture_of_other_formulas": [{"formula": "Fe5Rh", "space_group": "C2/m", "share_of_atoms": 0.5, "formation_energy_eV_per_atom": -0.109, "structure_is_from": "Alexandria"}, {"formula": "Fe2Rh", "space_group": "I4/mmm", "share_of_atoms": 0.5, "formation_energy_eV_per_atom": -0.193, "structure_is_from": "OQMD"}], "energy_above_that_mixture_meV_per_atom": -13}, "measured": ["Measured on Fe0.75Rh0.25 (alloy): saturation moment per atom 2.39 μB (0 K)."], "notes_on_the_results": {"notes": ["Another structure of this formula, one built by analogy with a form of Fe₃Co, in space group P4/mmm too but with its atoms arranged differently, lies 12 meV per atom above the crystal.", "The relaxed crystal is itself among the listed phases, one from Alexandria."]}, "run_times": {"relaxation_and_ground_state": ["The learned potential PET-OMat, first guess at the structure, which DFT may not use (4 atoms): 7 s on 4 vCPUs (Intel Xeon).", "r²SCAN single point, 18 runs: from 6 s (4 atoms, 968 k-points, light settings) to 28 s (8 atoms, 512 k-points, spin-polarised, light settings) on 4 vCPUs (AMD EPYC), summing to 4.2 min.", "r²SCAN single point, 2 runs (8 atoms, spin-polarised, light settings): 8 s (500 k-points) and 9 s (512 k-points) on 16 vCPUs (AMD EPYC).", "r²SCAN relaxation (4 atoms, 810 k-points, spin-polarised, 6 steps): 15 s on 4 vCPUs (AMD EPYC).", "r²SCAN relaxation, 3 runs (spin-polarised): from 13 s (8 atoms, 392 k-points, 5 steps) to 20 s (4 atoms, 4,096 k-points, 6 steps) on 16 vCPUs (AMD EPYC), summing to 46 s.", "r²SCAN single point (4 atoms, 968 k-points, spin-polarised, light settings): 17 s on 4 vCPUs (AMD EPYC).", "r²SCAN single point with band energies (4 atoms, 4,096 k-points, bands at 364 k-points, spin-polarised): 15 s on 16 vCPUs (AMD EPYC).", "Together these used 40 vCPU-minutes."]}}